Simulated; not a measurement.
{"formula": "HfZnGe", "space_group": "P4/nmm", "property": "plasma frequency and Fermi velocity", "method": {"name": "r²SCAN", "program": "The DFT code and BoltzTraP2 26.3.1", "known_error": "In our tests on 28 metals, its plasma frequencies missed the measured ones by 13% in the median and were mostly too high, most of all in the magnets Fe and FeSn, at 1.7 and 2.6 times the measured."}, "notes": ["BoltzTraP2 interpolated the bands from 450 irreducible k-points. The sums over the Fermi surface are at 300 K, without spin–orbit coupling. The plasma frequency is Drude's, unscreened. All electrons are taken to have one mean free path λ, which isn't calculated. Correlations that make electrons heavier are left out."], "caution": "The crystal's structure or ground state is in some doubt; see the notes after the results.", "structure": {"origin_choice": 2, "cell": {"a": 3.782, "c": 7.046}, "sites": [["Hf", "2c", 0.25, 0.25, 0.3511], ["Zn", "2a", 0.75, 0.25, 0], ["Ge", "2c", 0.25, 0.25, 0.7355]], "relaxed_in": "r²SCAN", "starting_structure": "a calculated one from the Alexandria database"}, "values": {"plasma_frequency_eV": 3.67, "rms_fermi_velocity_1e5_m_per_s": 4.59, "resistivity_times_mean_free_path_1e-16_ohm_m2": 18.9, "lowest_plasma_frequency_eV": 3.15, "highest_plasma_frequency_eV": 4.53, "resistivity_times_mean_free_path_along_best_axis_1e-16_ohm_m2": 12.9, "resistivity_times_mean_free_path_along_worst_axis_1e-16_ohm_m2": 24.6}, "ground_state": {"method": "r²SCAN", "program": "dft", "energy_above_hull_meV_per_atom": 53, "magnetic_order": "none"}, "notes_on_the_results": {"notes": ["The plasma frequency is 3.15 eV in the ab plane and 4.53 along c, with a root mean square of 3.67. On their own k-mesh, these sums have 0.41 states per eV and atom at the Fermi level.", "The resistivity times λ is 24.6 × 10⁻¹⁶ Ω m² in the ab plane and 12.9 along c, with a harmonic mean of 18.9.", "The remaining notes are on the crystal's structure and ground state.", "The crystal's relaxation began in space group P2_1/m with 6 atoms in the primitive cell, and ended within 0.03 Å of the higher symmetry of space group P4/nmm.", "Another structure of this formula, one built by analogy with a form of HfCuGe, in space group I4/mmm, lies 53 meV per atom below the crystal."]}, "run_times": {"this_property": ["r²SCAN single point with band energies, 4 runs (6 atoms, 432 k-points): from 19 s (bands at 84 k-points) to 38 s (bands at 320 k-points) on 4 vCPUs (Intel Xeon), summing to 1.9 min.", "r²SCAN single point with band energies (6 atoms, 432 k-points, bands at 450 k-points): 15 s on 16 vCPUs (Intel Xeon).", "BoltzTraP2, band interpolation and Boltzmann transport, 3 runs (6 atoms, 5 bands): from 6 s (195 irreducible k-points) to 8 s (450 irreducible k-points) on 4 vCPUs (AMD EPYC), summing to 22 s.", "Together these used 13 vCPU-minutes."]}}